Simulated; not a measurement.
{"formula": "SeO2", "space_group": "Cc", "property": "electronic permittivity and Born charges", "method": {"name": "HSE06 perturbation theory, with the ions held, on the structure from r²SCAN+rVV10", "program": "dft", "known_error": "In our tests of HSE06 on 19 crystals without moments, the electronic permittivity was typically 2% from the measured one, and at worst 35% too low."}, "notes": ["The indices and the reflectance, at normal incidence, hold well below the gap and above the vibrations, and the polarisability is by Clausius and Mossotti's relation. A single permittivity is a mean over directions, and the single index and the reflectance follow from the mean electronic permittivity. The principal indices are listed lowest first, and the birefringence is their spread.", "Tensors have x along a and y in the plane of a and b, and a Born tensor is that of the atom at its site's listed position, with a row for each direction of the field. An element's sites are numbered in the structure's order.", "The structure's stability wasn't tested in HSE06.", "The remaining notes are on the crystal's structure and ground state.", "The gap in r²SCAN+rVV10 is typically 20 to 30% too narrow, by our tests."], "caution": "The crystal's structure or ground state is in some doubt; see the notes after the results.", "values": {"electronic_permittivity": 3.34, "refractive_index": 1.83, "principal_refractive_indices": [1.704, 1.867, 1.903], "birefringence": 0.199, "reflectance_below_the_gap": 0.086, "electronic_polarisability_Å3_per_formula_unit": 4.85, "electronic_permittivity_tensor": [[3.32, 0, 0.35], [0, 3.49, 0], [0.35, 0, 3.2]], "born_charges_e": [{"site": "Se1", "mean": 3.22, "tensor": [[2.98, 0.07, 1.3], [-0.2, 3.46, 0.29], [0.65, 0.14, 3.21]]}, {"site": "Se2", "mean": 2.82, "tensor": [[3.21, 0.03, 0.04], [0.14, 2.99, -0.93], [0.73, -0.26, 2.25]]}, {"site": "O1", "mean": -1.59, "tensor": [[-0.75, -1.0, -0.16], [0.17, -3.1, -0.67], [0.13, -0.4, -0.94]]}, {"site": "O2", "mean": -1.74, "tensor": [[-3.2, 0.39, -0.58], [-0.08, -0.65, -0.02], [-1.55, 0.08, -1.38]]}, {"site": "O3", "mean": -1.39, "tensor": [[-1.33, 0.1, -0.57], [-0.05, -1.03, -0.72], [-0.35, 0.02, -1.81]]}, {"site": "O4", "mean": -1.31, "tensor": [[-0.91, 0.04, -0.03], [0.46, -1.67, -0.54], [0.39, -0.37, -1.34]]}]}, "measured": ["Measured on SeO2 (P42/mbc): refractive index 1.76 (at 589 nm).", "Measured on SeO2 (P42/mbc): size of the birefringence 0.03 (at 589 nm)."], "structure": {"cell": {"a": 7.86, "b": 13.473, "c": 4.002, "beta": 118.87}, "sites": [["Se", "4a", 0, 0.143, 0], ["Se", "4a", 0.0481, 0.3786, 0.2075], ["O", "4a", -0.0029, 0.255, 0.2801], ["O", "4a", 0.2513, 0.346, 0.1241], ["O", "4a", 0.3918, 0.0973, 0.2674], ["O", "4a", 0.4857, 0.4327, 0.7954]], "relaxed_in": "r²SCAN+rVV10", "starting_structure": "a calculated one from the Alexandria database"}, "ground_state": {"method": "r²SCAN+rVV10", "program": "dft", "energy_above_hull_meV_per_atom": 59, "magnetic_order": "none"}, "notes_on_the_results": {"notes": ["The remaining notes are on the crystal's structure and ground state.", "In a separate calculation of its elastic constants at 0 K, a strain lowered the structure's energy, so it came out mechanically unstable. These values are for it undistorted.", "The crystal lies 59 meV per atom above another structure of this formula, a measured one (COD 9008418) in space group P4_2/mbc."]}, "run_times": {"this_property": ["HSE06 single point (12 atoms, 16 k-points): 14 s on 16 vCPUs (Intel Xeon).", "HSE06 DFPT permittivity and Born charges with their ground state (12 atoms, 16 k-points, further k-points of its own for the field's response): 37 s on 16 vCPUs (Intel Xeon).", "Together these used 14 vCPU-minutes."]}}